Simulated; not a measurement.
{"title": "H₂O₂ breaking the last Si–Si back bond of (*Si)Si(OH)₃, on Si(100)-(2×1), with one H on each dimer atom (after 2 H₂O)", "sort": "cleavage of the last back bond", "process": "chemical etching, by neutral molecules or atoms in a vacuum, with no ions, light or solvent", "equation": "(*Si)Si(OH)₃ + H₂O₂(g) → *Si(OH) + Si(OH)₄(g)", "notation": "A star marks an atom that is bound to the rest of the solid, a dot a dangling bond, and (g) one molecule or atom in the gas.", "surface": "Si(100)-(2×1), with one H on each dimer atom. On the reacting Si atom, OH took the place of H. The surface had already been through (*Si)₂(*SiH)Si(OH) + H₂O(g) → (*Si)₂Si(OH)₂ + *SiH₂. Then came (*Si)₂Si(OH)₂ + H₂O(g) → (*Si)Si(OH)₃ + *SiH. Each earlier step gave the lowest such product that a search found, whatever its barrier.", "molecules": ["H₂O₂, hydrogen peroxide"], "series": [{"series": "A molecule breaks one of a surface atom's bonds (the proton's relay: none; the surface: Si(100)-(2×1), with one H on each dimer atom; the site: 1; the bond: to *Si (a back bond); the atom's end groups: (OH)₃; the atom's bonds to the solid: 1; the earlier steps: 2 × H₂O)", "what_changes": "the etchant", "here": "H₂O₂"}, {"series": "A molecule breaks one of a surface atom's bonds (the etchant: H₂O₂; the proton's relay: none; the atom's end groups: (OH)₃; the atom's bonds to the solid: 1; the earlier steps: 2 × H₂O; the kind of bond: one to the solid)", "what_changes": "the surface and its site", "here": "Si(100)-(2×1), with one H on each dimer atom; site 1; (*Si)Si(OH)₃; bond to *Si (a back bond)"}, {"series": "A molecule breaks one of a surface atom's bonds (the etchant: H₂O₂; the proton's relay: none; the surface: Si(100)-(2×1), with one H on each dimer atom; the site: 1; the atom's end groups at first: (OH); the kind of bond: one to the solid; the earlier steps' gas: H₂O)", "what_changes": "the number of earlier steps on that atom, and where an atom has unlike bonds the one that breaks", "here": "2, (*Si)Si(OH)₃, bond to *Si (a back bond)"}], "method": {"slab": "The slab was cut from the bulk crystal, with 7 atomic layers and an H-capped back. The lowest 2 layers and their H are held. For this record DFT relaxed all but the 32 held atoms of the slab's 87 (Si₅₆H₂₈O₃), in a periodic cell of 10.87 by 10.87 Å at 90° (1.18 nm²) that is 27.5 Å high.", "dft": "Plane-wave PAW DFT, with a cutoff of 540 eV (around which the plane waves fade out), a 2×2 mesh of k-points shifted from Γ by 0.5 and 0.5 of a step, Gaussian smearing of 0.01 eV and a dipole correction. Each gas is one molecule in a box, at the same cutoff. Structures were converged on r²SCAN+rVV10's own forces, to 0.03 eV/Å unless a doubt says otherwise, by our optimiser, in which a learned potential only chooses the next point. Each energy is then a single point with a search for lower electronic states, magnetic ones included. The values in HSE06-D3(BJ), rev-vdW-DF2, RPBE and ωB97M-V are such single points on r²SCAN+rVV10's structures, and not those methods' own minima or saddles. RPBE has no dispersion term, so can put a state that dispersion binds, as it does a large adsorbed molecule, far too high.", "search": "Paths were searched with the potential PET-MAD (PET-MAD-S 1.6, learned from r²SCAN without spin), with D3(BJ) added. From 1 choice of reacting atoms it relaxed 112 poses with the bonds half made, tried to climb from 17 of them to saddles, and drove the bonds from 26 other starts, and found 2 paths, repeats included. One of the lowest paths was then tried in DFT. Each saddle has a negative curvature in DFT, and was followed down on both sides. A lower path, or another reaction altogether, may exist. Any barrier between the gas and the path's start wasn't searched for in DFT. Beside those counts, a second search from 40 new starts, with another learned potential, offered DFT no further path. Paths that begin after some other reaction were refused. That was so for 1 of the first search's tries, so another reaction may come first. The lowest product was also sought by a second search, from new starts.", "clusters": "A value “on a cluster” is the slab's in ωB97M-V, plus the named method's less ωB97M-V's on H14O5Si5, which is cut from each structure around the reacting atoms, with H on its 8 cut bonds. A gas is its own cluster. Those runs are the DFT code's, all-electron and scalar-relativistic, with the functionals in x2c-TZVPPall with added diffuse functions, and with no counterpoise correction. CCSD(T) is on restricted Hartree–Fock orbitals, with a frozen core and frozen natural orbitals, in x2c-TZVPPall, and MP2 adds the step to x2c-QZVPPall with diffuse functions, without extrapolating. Whatever the cluster leaves out, such as most of a molecule's binding by dispersion, stays the hybrid's. As a test of the cut, the change from r²SCAN+rVV10 to ωB97M-V in the barrier differs by 0.00 eV between cluster and slab, or 0% of that value.", "zero_point_terms": "They are harmonic, from the vibrations of 16 atoms at and around the reacting bonds, with all the others held.", "warnings": "The optimiser's points go through the program's interface for dynamics, which can warn of a trajectory's energy whenever the search jumps to an unrelated structure. A real change of electronic state at a given structure shows against its single point, and is then listed as a doubt."}, "known_errors": ["Where 17 saddles from the same search were set against experiments, mostly for small molecules on silicon and metals, r²SCAN+rVV10's energy from the gas was off by 0.38 eV on average (70% of their mean size), and too low in 16. Against seven measured activation energies of eliminations from silanes, halodisilanes and germanes in the gas, r²SCAN+rVV10 with zero-point terms was off by 0.18 eV on average (8%), and missed our mark on the changes between like reactions (0.28 eV off, or about 100% of their mean size). On those molecules ωB97M-V (7%) and CCSD(T) (5%) met our marks. The highest step of one atom's removal didn't predict the measured activation energies of eight whole etches of Si and SiO₂, and missed our mark. Three of those, all by halogens or their atoms, had a stage for which no path to a stable product was found, and the other five were off by 0.8 eV on average (about 80%).", "In a random 44 steps with a whole barrier, a harder search from another seed moved that by a mean 0.04 eV (3%), and lowered no highest saddle by over 0.05 eV, but in two it found only a barrier 0.3 or 0.5 eV (5 or 48%) higher. Of eight with a partial or stray path, it lowered one by 1.05 eV (75% of those barriers' mean). Of 11 with no barrier, it gave a saddle in one. ", "Energies are electronic ones, extrapolated to no smearing, with no zero-point, thermal or entropy terms and no spin–orbit coupling. They hold for this slab and coverage, and the slab's size wasn't varied for this case.", "A surface that earlier steps prepared may not be in its lowest form. ", "The earlier steps leave the group in a pit, where its neighbours' new atoms can press on it, and its leaving relieves that strain. "], "doubts": ["In this step both of the molecule's halves form new bonds. A step in which one atom is taken and the rest escapes as a radical wasn't searched, and may be easier.", "This is the flat monohydride, whereas a wafer that was last cleaned in HF is rougher and richer in H."], "reacting_bonds": {"mechanism_searched": "The reacting Si atom gains OH, and the Si atom from which it parts gains OH.", "site_and_mechanism": "directly", "bonds_to_form": ["Si49–O88", "Si48–O89"], "bonds_to_break": ["O88–O89", "Si49–Si48"]}, "outcome": "One saddle was found on the path.", "values": [{"quantity": "barrier", "definition": "The energy of the saddle less that of the path's start.", "eV": {"r²SCAN+rVV10": 0.78, "CCSD(T) on a cluster": 1.1, "HSE06-D3(BJ)": 1.06, "rev-vdW-DF2": 0.74, "RPBE": 1.03, "ωB97M-V": 1.17}, "agreement": "The slab's 4 methods with dispersion span 0.43 eV, or 55% of r²SCAN+rVV10's value.", "zero_point_term_to_add_eV": {"r²SCAN+rVV10": -0.04}}, {"quantity": "saddle's energy from the gas", "definition": "The energy of the saddle less that of the reactants apart. It's negative where the saddle lies below the gas's level.", "eV": {"r²SCAN+rVV10": 0.27, "CCSD(T) on a cluster": 0.64, "HSE06-D3(BJ)": 0.62, "rev-vdW-DF2": 0.27, "RPBE": 0.91, "ωB97M-V": 0.71}, "agreement": "The slab's 4 methods with dispersion agree on the sign, and span 0.44 eV, or 163% of r²SCAN+rVV10's value. RPBE, without dispersion, has the same sign as r²SCAN+rVV10.", "zero_point_term_to_add_eV": {"r²SCAN+rVV10": 0.04}}, {"quantity": "reverse barrier", "definition": "The energy of the saddle less that of the path's end.", "eV": {"r²SCAN+rVV10": 6.08, "CCSD(T) on a cluster": 6.52, "HSE06-D3(BJ)": 6.21, "rev-vdW-DF2": 5.73, "RPBE": 6.12, "ωB97M-V": 6.55}, "agreement": "The slab's 4 methods with dispersion span 0.82 eV, or 13% of r²SCAN+rVV10's value.", "zero_point_term_to_add_eV": {"r²SCAN+rVV10": -0.04}}, {"quantity": "adsorption energy", "definition": "The energy of the path's start less that of the reactants apart. It's negative where the gas binds, before it reacts. Only places near the reacting sites were searched.", "eV": {"r²SCAN+rVV10": -0.52, "CCSD(T) on a cluster": -0.46, "HSE06-D3(BJ)": -0.44, "rev-vdW-DF2": -0.47, "RPBE": -0.12, "ωB97M-V": -0.46}, "agreement": "The slab's 4 methods with dispersion agree on the sign, and span 0.08 eV, or 15% of r²SCAN+rVV10's value. RPBE, without dispersion, has the same sign as r²SCAN+rVV10.", "zero_point_term_to_add_eV": {"r²SCAN+rVV10": 0.08}}, {"quantity": "reaction energy", "definition": "The energy of the products apart less that of the reactants apart. It's negative where the step releases energy. The surface after was relaxed from this path's end, and may not be in its lowest form.", "eV": {"r²SCAN+rVV10": -5.16, "CCSD(T) on a cluster": -5.21, "HSE06-D3(BJ)": -4.89, "rev-vdW-DF2": -4.84, "RPBE": -5.26, "ωB97M-V": -5.17}, "agreement": "The slab's 4 methods with dispersion agree on the sign, and span 0.33 eV, or 6% of r²SCAN+rVV10's value. RPBE, without dispersion, has the same sign as r²SCAN+rVV10.", "zero_point_term_to_add_eV": {"r²SCAN+rVV10": 0.01}}, {"quantity": "reaction energy before anything leaves", "definition": "The energy of the path's end less that of the reactants apart.", "eV": {"r²SCAN+rVV10": -5.81, "CCSD(T) on a cluster": -5.89, "HSE06-D3(BJ)": -5.58, "rev-vdW-DF2": -5.46, "RPBE": -5.21, "ωB97M-V": -5.85}, "agreement": "The slab's 4 methods with dispersion agree on the sign, and span 0.39 eV, or 7% of r²SCAN+rVV10's value. RPBE, without dispersion, has the same sign as r²SCAN+rVV10.", "zero_point_term_to_add_eV": {"r²SCAN+rVV10": 0.08}}, {"quantity": "desorption energy of what leaves", "definition": "The energy of the products apart less that of the path's end. It includes the surface's relaxation afterwards, and no barrier to it was searched for.", "eV": {"r²SCAN+rVV10": 0.66, "CCSD(T) on a cluster": 0.68, "HSE06-D3(BJ)": 0.69, "rev-vdW-DF2": 0.62, "RPBE": -0.05, "ωB97M-V": 0.67}, "agreement": "The slab's 4 methods with dispersion agree on the sign, and span 0.07 eV, or 11% of r²SCAN+rVV10's value. RPBE, without dispersion, has the opposite sign to r²SCAN+rVV10.", "zero_point_term_to_add_eV": {"r²SCAN+rVV10": -0.06}}], "rate_constants": {"about": "log₁₀ of rates in s⁻¹ over one saddle at one site, by harmonic transition-state theory. Each takes its method's energies, and r²SCAN+rVV10's quantum vibrations of the atoms that the zero-point terms cover, with those under 50 cm⁻¹ raised to that. The spread is that of the methods with dispersion. It isn't the whole error, since tunnelling, other paths, anharmonic motion and the other atoms' entropy are left out. None is given where a barrier is too low for the theory, or from a molecule that the method binds by under 3kT. They haven't been checked against measurements, and aren't rates of growth or etching.", "tables": [{"of": "From the gas over the saddle. It's for a free site and an ideal gas at 1 Torr, and holds while adsorbed molecules mostly desorb again. None is given where they would mostly fill the site.", "rates": [{"celsius": 25, "log10_per_second": {"r²SCAN+rVV10": -4.2, "CCSD(T) on a cluster": -10.5, "HSE06-D3(BJ)": -10.2, "rev-vdW-DF2": -4.3, "RPBE": -15.0, "ωB97M-V": -11.6}, "spread_in_decades": 7.4}, {"celsius": 250, "log10_per_second": {"r²SCAN+rVV10": -2.0, "CCSD(T) on a cluster": -5.6, "HSE06-D3(BJ)": -5.4, "rev-vdW-DF2": -2.0, "RPBE": -8.2, "ωB97M-V": -6.3}, "spread_in_decades": 4.3}, {"celsius": 600, "log10_per_second": {"r²SCAN+rVV10": -0.7, "CCSD(T) on a cluster": -2.8, "HSE06-D3(BJ)": -2.7, "rev-vdW-DF2": -0.7, "RPBE": -4.4, "ωB97M-V": -3.2}, "spread_in_decades": 2.5}]}, {"of": "From the path's start over the saddle. The molecule can desorb instead, so this doesn't rank gases by how readily they react.", "rates": [{"celsius": 25, "log10_per_second": {"r²SCAN+rVV10": -1.0, "CCSD(T) on a cluster": -6.2, "HSE06-D3(BJ)": -5.6, "rev-vdW-DF2": -0.2, "RPBE": null, "ωB97M-V": -7.5}, "spread_in_decades": 7.3}, {"celsius": 250, "log10_per_second": {"r²SCAN+rVV10": 4.4, "CCSD(T) on a cluster": 1.4, "HSE06-D3(BJ)": 1.8, "rev-vdW-DF2": 4.9, "RPBE": null, "ωB97M-V": 0.7}, "spread_in_decades": 4.2}, {"celsius": 600, "log10_per_second": {"r²SCAN+rVV10": 7.4, "CCSD(T) on a cluster": 5.6, "HSE06-D3(BJ)": 5.8, "rev-vdW-DF2": 7.6, "RPBE": null, "ωB97M-V": 5.1}, "spread_in_decades": 2.5}]}, {"of": "Backwards from the path's end over the saddle. The molecule can desorb instead, so this doesn't rank gases by how readily they react.", "rates": [{"celsius": 25, "log10_per_second": {"r²SCAN+rVV10": -90.4, "CCSD(T) on a cluster": -97.9, "HSE06-D3(BJ)": -92.5, "rev-vdW-DF2": -84.4, "RPBE": null, "ωB97M-V": -98.3}, "spread_in_decades": 13.9}, {"celsius": 250, "log10_per_second": {"r²SCAN+rVV10": -46.4, "CCSD(T) on a cluster": -50.7, "HSE06-D3(BJ)": -47.6, "rev-vdW-DF2": -43.0, "RPBE": null, "ωB97M-V": -50.9}, "spread_in_decades": 7.9}, {"celsius": 600, "log10_per_second": {"r²SCAN+rVV10": -23.0, "CCSD(T) on a cluster": -25.6, "HSE06-D3(BJ)": -23.7, "rev-vdW-DF2": -21.0, "RPBE": null, "ωB97M-V": -25.8}, "spread_in_decades": 4.8}]}]}, "notes": ["A separate search over sites and conformers found no product of this equation alone that lies more than 0.05 eV below this path's."], "states": {"about": "All of these are r²SCAN+rVV10's, unless a key names another method. An atom's number is its place in the cell, and a bonded neighbour is any atom within about 1.3 times the sum of the covalent radii, which at a saddle can be a mere contact. Energies count from the surface before the step, with any arriving gas far away. An imaginary wavenumber is from DFT's curvature along a direction that the optimiser's model gave, so its size is a lower limit. Stiff vibrations are the harmonic ones above 1300 cm⁻¹, of the atoms around the reacting bonds alone. Bader's charges are left out where their basins were doubtful, and on a slab with covalent bonds between like atoms, where their signs can mislead. Löwdin's are on another scale, and are too positive by the electrons that their orbitals miss, as their mean shows. A slab's gap and edges are those of the whole thin slab at its k-points, surface states and underside included, so they aren't the material's own. Those points omit Γ, so they can overstate even the slab's gap, and serve only to compare states. Where a molecule has no bound empty level, its LUMO is a state of its box. The dipole is the whole cell's, and is positive where its positive end is on top.", "in_order": [{"state": "the surface before the step", "is": "a minimum", "lengths_Å": {"Si49–Si48": 2.36}, "stiff_vibrations_per_cm": [2129, 3738, 3748, 3839], "bonded_neighbours_Å": {"Si48": "Si49 2.36, Si56 2.36, Si33 2.37, Si36 2.38", "Si49": "O82 1.63, O85 1.64, O80 1.64, Si48 2.36"}, "loewdin_charges_e": {"Si48": -0.09, "Si49": 1.49, "mean of all atoms": 0.04}, "gap_eV": {"r²SCAN+rVV10": 1.79, "HSE06-D3(BJ)": 2.23}, "band_edges_from_the_vacuum_eV": {"r²SCAN+rVV10": {"highest_filled": -5.3, "lowest_empty": -3.51}, "HSE06-D3(BJ)": {"highest_filled": -5.57, "lowest_empty": -3.34}}, "dipole_e_Å": 0.0}, {"state": "the arriving gas", "is": "a molecule of H₂O₂", "lengths_Å": {"O88–O89": 1.45}, "stiff_vibrations_per_cm": [1335, 1441, 3755, 3759], "bonded_neighbours_Å": {"O88": "H90 0.97, O89 1.45", "O89": "H91 0.97, O88 1.45"}, "loewdin_charges_e": {"O88": -0.36, "O89": -0.36, "mean of all atoms": 0.04}, "homo_lumo_gap_eV": {"r²SCAN+rVV10": 5.96, "HSE06-D3(BJ)": 7.36}}, {"state": "the path's start", "is": "a minimum", "energy_eV": -0.52, "lengths_Å": {"Si49–O88": 3.69, "Si48–O89": 5.5, "O88–O89": 1.46, "Si49–Si48": 2.35}, "stiff_vibrations_per_cm": [1326, 1537, 2135, 3422, 3483, 3740, 3746, 3846], "bonded_neighbours_Å": {"Si48": "Si49 2.35, Si33 2.37, Si56 2.37, Si36 2.39", "Si49": "O82 1.62, O80 1.65, O85 1.66, Si48 2.35", "O88": "H90 0.97, O89 1.46", "O89": "H91 0.98, O88 1.46"}, "loewdin_charges_e": {"Si48": -0.07, "Si49": 1.48, "O88": -0.33, "O89": -0.35, "mean of all atoms": 0.04}, "gap_eV": {"r²SCAN+rVV10": 1.79, "HSE06-D3(BJ)": 2.23}, "dipole_e_Å": -0.01}, {"state": "the saddle", "is": "a saddle", "energy_eV": 0.27, "lengths_Å": {"Si49–O88": 2.97, "Si48–O89": 2.86, "O88–O89": 1.59, "Si49–Si48": 2.51}, "angles_deg": {"O89–O88–Si49": 36, "Si48–Si49–O88": 108, "O88–O89–Si48": 173, "Si49–Si48–O89": 41}, "imaginary_wavenumber_per_cm": 291, "stiff_vibrations_per_cm": [2169, 3205, 3582, 3747, 3826, 3830], "bonded_neighbours_Å": {"Si48": "Si56 2.35, Si36 2.39, Si33 2.40, Si49 2.51", "Si49": "O82 1.64, O85 1.64, O80 1.68, O89 1.93, Si48 2.51", "O88": "H90 0.97, O89 1.59", "O89": "H91 0.99, O88 1.59, Si49 1.93"}, "loewdin_charges_e": {"Si48": -0.06, "Si49": 1.56, "O88": -0.4, "O89": -0.34, "mean of all atoms": 0.04}, "gap_eV": {"r²SCAN+rVV10": 1.68, "HSE06-D3(BJ)": 2.18}, "dipole_e_Å": 0.03}, {"state": "the path's end", "is": "a minimum", "energy_eV": -5.81, "lengths_Å": {"Si49–O88": 1.65, "Si48–O89": 1.67, "O88–O89": 2.74, "Si49–Si48": 5.06}, "stiff_vibrations_per_cm": [2142, 3557, 3608, 3801, 3869, 3890], "bonded_neighbours_Å": {"Si48": "O89 1.67, Si56 2.34, Si33 2.36, Si36 2.40", "Si49": "O85 1.62, O82 1.62, O80 1.63, O88 1.65", "O88": "H90 0.96, Si49 1.65", "O89": "H91 0.97, Si48 1.67"}, "loewdin_charges_e": {"Si48": 0.6, "Si49": 1.85, "O88": -0.78, "O89": -0.73, "mean of all atoms": 0.04}, "gap_eV": {"r²SCAN+rVV10": 1.87, "HSE06-D3(BJ)": 2.31}, "dipole_e_Å": 0.19}, {"state": "the surface after the step", "is": "a minimum", "lengths_Å": {"Si48–O89": 1.67}, "stiff_vibrations_per_cm": [2145, 3818], "bonded_neighbours_Å": {"Si48": "O89 1.67, Si56 2.34, Si33 2.36, Si36 2.39", "O89": "H91 0.96, Si48 1.67"}, "loewdin_charges_e": {"Si48": 0.6, "O89": -0.73, "mean of all atoms": 0.04}, "gap_eV": {"r²SCAN+rVV10": 1.88, "HSE06-D3(BJ)": 2.31}, "band_edges_from_the_vacuum_eV": {"r²SCAN+rVV10": {"highest_filled": -5.18, "lowest_empty": -3.3}, "HSE06-D3(BJ)": {"highest_filled": -5.42, "lowest_empty": -3.11}}, "dipole_e_Å": 0.11}, {"state": "the leaving gas", "is": "a molecule of SiH₄O₄", "lengths_Å": {"Si49–O88": 1.63}, "stiff_vibrations_per_cm": [3884, 3885, 3887, 3888], "bonded_neighbours_Å": {"Si49": "O85 1.63, O88 1.63, O82 1.63, O80 1.63", "O88": "H90 0.96, Si49 1.63"}, "loewdin_charges_e": {"Si49": 1.87, "O88": -0.79, "mean of all atoms": 0.05}, "homo_lumo_gap_eV": {"r²SCAN+rVV10": 7.24, "HSE06-D3(BJ)": 7.96}}]}, "structures": {"about": "Positions in Å of the reacting groups and the atoms that hold them, with the vacuum along +z. The minima and saddles are r²SCAN+rVV10's. The slab is periodic in its plane, so two bonded atoms may be printed a cell apart.", "the path's start": "Si33 -0.06 5.42 12.47; Si36 2.76 2.83 12.40; Si48 1.29 4.04 13.84; Si49 1.52 5.04 15.95; Si56 0.41 2.11 14.89; O80 -0.03 5.29 16.45; H81 -0.60 4.52 16.52; O82 2.36 3.97 16.84; H84 2.95 4.32 17.54; O85 2.17 6.55 16.22; H87 1.51 7.21 16.47; O88 4.25 5.09 18.45; O89 4.62 6.24 17.62; H90 4.98 4.50 18.23; H91 3.77 6.41 17.15", "the saddle": "Si33 -0.01 5.40 12.54; Si36 2.74 2.82 12.42; Si48 1.33 3.99 13.95; Si49 1.45 5.08 16.21; Si56 0.42 2.07 14.95; O80 -0.21 5.28 16.07; H81 -0.71 4.71 16.66; O82 1.45 4.26 17.63; H84 2.31 4.14 18.03; O85 1.96 6.65 16.21; H87 1.25 7.28 16.38; O88 4.28 5.02 17.10; O89 3.28 4.55 15.96; H90 4.88 4.25 17.05; H91 3.59 5.15 15.23", "the path's end": "Si33 -0.06 5.42 12.44; Si36 2.74 2.83 12.38; Si48 1.21 3.99 13.83; Si49 2.60 6.73 17.85; Si56 0.43 2.08 14.95; O80 1.39 6.93 18.91; H81 1.38 7.75 19.42; O82 3.92 7.40 18.51; H84 4.64 7.62 17.91; O85 2.38 7.37 16.37; H87 1.98 6.75 15.73; O88 2.69 5.10 17.60; O89 1.64 5.01 15.07; H90 2.62 4.54 18.37; H91 2.02 4.66 15.89"}, "run_times": ["relaxations with the learned potential PET-MAD and D3(BJ), 2 runs (81 to 87 atoms): 64 to 280 s each on 8 vCPUs (AMD EPYC).", "r²SCAN+rVV10 relaxation, with the learned potential PET-MAD choosing the steps, 19 runs (81 to 91 atoms): 27 to 239 s each on 16 vCPUs (AMD EPYC, AMD EPYC 9755, Intel Xeon, Intel Xeon Platinum 8488C).", "r²SCAN+rVV10 single point, with a search for lower electronic states, 22 runs (81 to 91 atoms): 47 to 172 s each on 16 vCPUs (AMD EPYC, Intel Xeon, Intel Xeon 6975P-C).", "search for the lowest product with the learned potential PET-MAD and D3(BJ), 3 runs (84 to 91 atoms): 176 to 310 s each on 16 vCPUs (AMD EPYC).", "r²SCAN+rVV10 relaxation of a molecule in the DFT code, with the learned potential PET-MAD choosing the steps, 4 runs (3 to 9 atoms): 9 to 34 s each on 8 vCPUs (AMD EPYC, Intel Xeon).", "r²SCAN+rVV10 single point of a molecule in the DFT code, with a search for lower electronic states, 4 runs (3 to 9 atoms): 13 to 33 s each on 8 vCPUs (AMD EPYC).", "search for the step's paths with the learned potential PET-MAD and D3(BJ) (91 atoms): 3,912 s on 16 vCPUs (Intel Xeon).", "starts for a second search with the learned potential PET-MAD and D3(BJ) (91 atoms): 325 s on 8 vCPUs (AMD EPYC).", "searches for saddles and their ends with a learned potential, and not DFT (91 atoms): 213 s on one shared H100.", "r²SCAN+rVV10 search for saddles and their ends in the DFT code, with the learned potential PET-MAD choosing the steps (91 atoms): 783 s on 16 vCPUs (Intel Xeon).", "first guesses at the step's saddles with the learned potential PET-MAD and D3(BJ) (91 atoms): 276 s on 16 vCPUs (AMD EPYC).", "relaxations with a learned potential, and not DFT (82 atoms): 38 s on one shared H100.", "checks of the proposed structures with the learned potential PET-MAD and D3(BJ) (91 atoms): 67 s on 8 vCPUs (AMD EPYC).", "rev-vdW-DF2 single point of a molecule in the DFT code, with a search for lower electronic states, 2 runs (4 to 9 atoms): 14 s each on 8 vCPUs (AMD EPYC).", "RPBE single point of a molecule in the DFT code, with a search for lower electronic states, 2 runs (4 to 9 atoms): 7 to 11 s each on 8 vCPUs (AMD EPYC).", "HSE06-D3(BJ) single point of a molecule in the DFT code, with a search for lower electronic states, 2 runs (4 to 9 atoms): 20 to 21 s each on 8 vCPUs (AMD EPYC).", "ωB97M-V single point of a molecule in the DFT code, with a search for lower electronic states, 2 runs (4 to 9 atoms): 46 to 61 s each on 8 vCPUs (AMD EPYC).", "rev-vdW-DF2 single point, with a search for lower electronic states (87 atoms): 49 s on 16 vCPUs (Intel Xeon).", "RPBE single point, with a search for lower electronic states (87 atoms): 104 s on 16 vCPUs (Intel Xeon).", "HSE06-D3(BJ) single point, with a search for lower electronic states (87 atoms): 331 s on 16 vCPUs (Intel Xeon).", "ωB97M-V single point, with a search for lower electronic states (87 atoms): 2,728 s on 16 vCPUs (Intel Xeon).", "rev-vdW-DF2 single points on 4 structures in the DFT code, with a search for lower electronic states (91 atoms): 734 s on 16 vCPUs (Intel Xeon).", "RPBE single points on 4 structures in the DFT code, with a search for lower electronic states (91 atoms): 119 s on 16 vCPUs (AMD EPYC).", "HSE06-D3(BJ) single points on 4 structures in the DFT code, with a search for lower electronic states (91 atoms): 2,027 s on 16 vCPUs (AMD EPYC).", "ωB97M-V single points on 4 structures in the DFT code, with a search for lower electronic states (91 atoms): 12,666 s on 16 vCPUs (AMD EPYC 9755).", "r²SCAN+rVV10 force constants by finite differences in the DFT code, 5 runs (82 to 91 atoms): 467 to 2,188 s each on 16 vCPUs (AMD EPYC, Intel Xeon).", "r²SCAN+rVV10 force constants by finite differences in the DFT code, 2 runs (4 to 9 atoms): 80 to 176 s each on 8 vCPUs (AMD EPYC).", "single points of a molecule or a capped cluster in HSE06-D3(BJ), ωB97M-V, r²SCAN+rVV10, in a triple-zeta basis, in the DFT code, 7 runs (4 to 24 atoms): 5 to 35 s each on 8 vCPUs (AMD EPYC, AMD EPYC 9755, Intel Xeon).", "CCSD(T) of a molecule or a capped cluster in a triple-zeta basis, with MP2 in a quadruple-zeta one, in the DFT code (20 atoms): 126 s on 16 vCPUs (Intel Xeon 6975P-C).", "CCSD(T) of a molecule or a capped cluster in a triple-zeta basis, with MP2 in a quadruple-zeta one, in the DFT code, 3 runs (4 to 15 atoms): 7 to 83 s each on 8 vCPUs (AMD EPYC, Intel Xeon).", "CCSD(T) of a molecule or a capped cluster in a triple-zeta basis, with MP2 in a quadruple-zeta one, in the DFT code, 3 runs (24 atoms): 122 to 137 s each on 32 vCPUs (AMD EPYC 9755, Intel Xeon)."]}